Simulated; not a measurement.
{"formula": "Ni15O28", "space_group": "P-1", "property": "refractive index and optical absorption", "method": {"name": "r²SCAN+U by independent particles, moved to HSE06's gap, without excitons, local fields, phonons or spin–orbit coupling", "program": "dft", "known_error": "We have no test on magnets, and in our tests on 54 other crystals with direct gaps over 1.2 eV, it missed the refractive index measured below the gap by 3% on average."}, "notes": ["The onsets share the error of HSE06's gap. In our tests on 44 magnetic insulators of 3d metals, HSE06 missed the measured gap, mostly an edge of absorption, by 0.7 eV on average, and was usually too wide.", "Coordinates of k are in the reciprocal axes of the conventional cell.", "The remaining notes are on the crystal's structure and ground state.", "In our tests on oxides of divalent Mn or Ni, the gap in r²SCAN with a U was mostly too narrow, by up to 1.8 eV.", "r²SCAN+U can choose the wrong magnetic order, or give one to a crystal that really has none.", "With a U, an order of the d orbitals can distort a crystal far more than it really does."], "caution": "Some of these results are doubtful; see the notes after them.", "structure": {"cell": {"a": 8.083, "b": 9.728, "c": 12.803, "alpha": 95.6, "beta": 92.65, "gamma": 115.28}, "sites": [["Ni", "1a", 0, 0, 0], ["Ni", "1b", 0, 0, 0.5], ["Ni", "1c", 0, 0.5, 0], ["Ni", "1e", 0.5, 0.5, 0], ["Ni", "1f", 0.5, 0, 0.5], ["Ni", "1h", 0.5, 0.5, 0.5], ["Ni", "2i", 0.0712, 0.6451, 0.7153], ["Ni", "2i", 0.0721, 0.6445, 0.2172], ["Ni", "2i", 0.1405, 0.2827, 0.926], ["Ni", "2i", 0.1421, 0.2851, 0.429], ["Ni", "2i", 0.216, 0.9308, 0.6434], ["Ni", "2i", 0.2181, 0.9298, 0.1409], ["Ni", "2i", 0.2839, 0.5694, 0.3577], ["Ni", "2i", 0.2851, 0.5704, 0.8573], ["Ni", "2i", 0.3577, 0.2175, 0.5731], ["Ni", "2i", 0.359, 0.2154, 0.0682], ["Ni", "2i", 0.427, 0.8573, 0.7887], ["Ni", "2i", 0.4288, 0.8543, 0.2836], ["O", "2i", 0.0169, 0.0767, 0.8714], ["O", "2i", 0.0184, 0.0806, 0.3718], ["O", "2i", 0.0467, 0.5593, 0.8453], ["O", "2i", 0.0504, 0.562, 0.3432], ["O", "2i", 0.0918, 0.7169, 0.0864], ["O", "2i", 0.0941, 0.7231, 0.5877], ["O", "2i", 0.1209, 0.2058, 0.0548], ["O", "2i", 0.1251, 0.2076, 0.5573], ["O", "2i", 0.1612, 0.3625, 0.7971], ["O", "2i", 0.1653, 0.3661, 0.3011], ["O", "2i", 0.1908, 0.85, 0.7699], ["O", "2i", 0.1965, 0.8498, 0.2709], ["O", "2i", 0.2353, 0.0076, 0.013], ["O", "2i", 0.2374, 0.4868, 0.9833], ["O", "2i", 0.2593, 0.0126, 0.516], ["O", "2i", 0.2651, 0.4915, 0.4855], ["O", "2i", 0.3046, 0.6483, 0.2286], ["O", "2i", 0.3051, 0.6514, 0.7313], ["O", "2i", 0.3355, 0.1367, 0.7009], ["O", "2i", 0.3359, 0.1331, 0.1947], ["O", "2i", 0.3728, 0.2941, 0.9406], ["O", "2i", 0.3773, 0.2943, 0.4443], ["O", "2i", 0.4045, 0.7674, 0.9252], ["O", "2i", 0.4086, 0.7788, 0.4144], ["O", "2i", 0.4505, 0.9342, 0.1577], ["O", "2i", 0.4545, 0.9475, 0.6475], ["O", "2i", 0.4805, 0.4232, 0.6287], ["O", "2i", 0.4828, 0.4193, 0.1277]], "relaxed_in": "r²SCAN+U (U = 2.4 eV on Ni)", "starting_structure": "a guess, made by putting other elements into another crystal's structure, and relaxing or resizing it with learned potentials"}, "values": {"refractive_index_at_long_wavelengths": 2.74, "electronic_permittivity": 7.51, "refractive_index_at_589_nm": 3.06, "refractive_index_at_589_nm_by_polarisation": {"at 42° from c": 2.52, "at 38° from a": 3.28, "at 32° from b": 3.32}, "birefringence_at_long_wavelengths": 0.617, "birefringence_at_589_nm": 0.803, "abbe_number": null, "onset_of_direct_absorption_at_1_per_μm_eV": 2.28, "onset_above_band_gap_eV": 0.32, "onset_of_direct_absorption_at_10_per_μm_eV": 3.22, "direct_absorption_at_589_nm_per_μm": 0.13, "efficiency_of_an_ideal_solar_cell_0.5_μm_thick_by_direct_absorption_percent": 14.1}, "ground_state": {"method": "r²SCAN+U", "program": "dft", "energy_above_hull_meV_per_atom": 128, "magnetic_order": "ferrimagnetic", "kind_of_order_is_decided_in_this_method": false}, "notes_on_the_results": {"notes": ["Every transition is moved up by 1.31 eV, which makes the least direct gap 2.01 eV, as in HSE06. The band gap in HSE06 is 1.96 eV, and without phonons nothing is absorbed between the two.", "The transition across r²SCAN+U's least direct gap, at a point near k = (0.06, 0.07, 0.46), is forbidden or nearly so: its Kane energy 2|p|²/m is under 0.01 eV. The first transition at that point whose mean Kane energy is 1 eV or more lies 1.52 eV higher.", "Some polarisation reaches 1 per μm at 2.18 eV, and at 2.95 eV all of them do, a spread of 0.77 eV.", "Up to 9 eV, the mean ε₂, smoothed, has a peak of 17 at 4.1 eV.", "Light of 589 nm lies above the direct gap, so the index there is the real part of a complex one, which we haven't tested and which can change fast with the wavelength. The mean index rises by 0.2646 from 656 to 486 nm, for an Abbe number of 7.8, which doesn't count, since the crystal absorbs at or near those wavelengths.", "Sunlight (AM1.5G) offers 15.4 mA/cm² above the band gap of 1.96 eV, of which a film 500 nm thick on a mirror, with no reflection at its front, absorbs 9.3. With only the radiative loss of a perfect absorber with that gap, a film's efficiency would be 14.1%. That is as uncertain as the absorption near the edge.", "The shift exceeds the gap that it corrects, so the strength of the absorption near the edge is uncertain. Where that absorption is strong, the index is uncertain too, even at long wavelengths. In a magnet one shift for all transitions is crude, and those within an ion's own shell, which colour many such crystals, are missing.", "The remaining notes are on the crystal's structure and ground state.", "The crystal's relaxation began in space group P-1 with 43 atoms in the primitive cell, and didn't keep that symmetry.", "Against the structure on which the magnetic orders were first compared, the lowest one's relaxation strains the crystal by up to 1.1% and shifts atoms by up to 0.13 Å."]}, "run_times": {"this_property": ["HSE06 single point with band energies (86 atoms, 6 k-points, bands at 3 k-points, spin-polarised): 23 min on 32 vCPUs (AMD EPYC).", "r²SCAN+U single point with independent-particle optics, 2 runs (86 atoms, 120 k-points, spin-polarised): 52 min (1 k-point for the optics, 253 empty bands) and 2.6 h (363 empty bands) on 32 vCPUs.", "Together these used 122 vCPU-hours."]}}